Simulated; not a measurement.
{"property": "XPS core-level shifts at a defect", "host": "bulk hexagonal BN", "formula": "BN", "space_group": "P6_3/mmc", "defect": "B on a site of N next to Si on a site of B", "symbol": "B_N–Si_B(-1)", "charge": -1, "series": ["Core-level shifts of Si in bulk hexagonal BN", "Core-level shifts of the host's atoms around a guest on a site of B next to B on a site of N in bulk hexagonal BN"], "method": "Every value is calculated by DFT, and not measured, in the plane-wave PAW program VASP 6.6.1. The cell has 168 sites, on the measured lattice (Wyckoff, Crystal Structures, volume 1, 1963), with one mean-value k-point, a cutoff of 410 eV and the PAW files B_GW, N and Si_GW. The start is the lowest state of this charge in an earlier search of many sites, shapes and spins, in r²SCAN and HSE06. Its relaxation is in the meta-GGA r²SCAN, as a closed shell. That state's bonds, charges and core levels are used to choose at most three atoms, within 5.5 Å of the defect. On that structure, r²SCAN, the screened hybrid HSE06 and the GGA PBEsol give each one's binding energy as the difference of two total energies (ΔSCF), without and with a whole core hole. Its electron leaves the cell, the valence electrons relax, and the atoms and the other core electrons are held. The hole has no spin, and there is no spin–orbit coupling. Such an energy holds a constant of the PAW file, so only its shift is given, from a reference in the same supercell. Our own code aligns each cell with the perfect one by its far atoms' core levels, and takes out the potential of a charged defect's images, as Kumagai and Oba's point charges (Phys. Rev. B 89, 195205) in the crystal's calculated static permittivity. Bader charges are from critic2, with the smooth valence density summed in the whole density's basins, so they can differ from all-electron ones. The warm-ups start from neutral atoms' density, which in a charged cell draws a harmless warning from VASP's mixer (BRMIX).", "definitions": "A positive shift is to a higher binding energy. It's that between two peaks of one sample, with one Fermi level, in the limit of few defects. A defect that moves the Fermi level also moves all the peaks together, which isn't counted. A charged defect's own potential is counted, with no screening by free carriers or by a nearby defect of the other sign. The initial-state part is from the Kohn–Sham core level in the ground state, and the screening part is the rest, which is negative where the electrons screen the hole better than at the reference. The final state is the one that an SCF with a closed shell reached, and there are no satellites, widths or intensities. Few atoms lie beside a dilute defect, so a shift doesn't show that its peak could be seen. A small v is a vacancy.", "lab_check": "This method missed its lab check, whose mark was a mean miss of 25%. On 36 shifts of a host's atom with one or two known bonds changed, r²SCAN's mean miss was 0.63 eV, or 56% of the measured shifts' mean size (59% in HSE06 and 52% in PBEsol). Of the 34 that were measured at 0.3 eV or more, it gave 33 the right sign and 1 almost no shift, but it gave the smaller shift of Si–H in silicon the wrong sign. All are lines of O, C, Si, Ge or As, so no metal's line was checked, and none was measured at a lone defect in a bulk crystal. They are of the same bond at a surface, at an interface or in a film, where its strain, screening and charge differ. Our shift was too large in 13 of the 14 where our defect was charged (mostly O–H), and too small in 15 of the 22 where it was neutral. On 6 shifts between two forms of a guest, mostly in heavily doped or implanted samples, r²SCAN's mean miss was 2.55 eV (89%), with every sign right. Most of that miss is from two shifts in SiO₂ between forms of opposite charge, which it made about 2.5 times too large.", "known_error": "In our tests in r²SCAN, a cell about twice as large moved 35 shifts at 16 charged defects by a mean 0.02 eV (1.5% of their mean size) and at most 0.08, and 12 shifts at 6 neutral ones by a mean 0.04 eV (6%) and at most 0.15, at a deep defect in silicon. A cutoff of 600 eV with harder PAW files for the light elements moved 20 shifts by a mean 0.01 eV (0.7%). Like atoms' core levels in the perfect cells differ by up to 0.04 eV, and mostly by under 0.01, so a shift of under 0.1 eV means little. Searching 61 defects again, with three times the random moves, found a lower state at 7 of their 183 stable charges (4%).", "notes": ["In our tests on a few gas molecules, the frozen core of this PAW file for Si made Si 2p shifts about 10% larger than all-electron ΔSCF's in PySCF with bonds to F or Cl, and about 20% with bonds to O.", "In our test on one pair of gas molecules, the frozen core of this PAW file for B made the B 1s shift 7% larger than all-electron ΔSCF's in PySCF."], "lines": [{"line": "Si 2p", "atom": "Si2", "which": "the defect's own Si", "neighbours_in_r²SCAN": "2 N at 1.69 Å and 1 B at 1.75 Å", "Bader_charge_in_r²SCAN_e": 2.35, "against": "the line of Si_B(+1) in the same crystal", "shift_eV": {"r²SCAN": -4.36, "HSE06": -4.36, "PBEsol": -4.11}, "agreement_between_methods": "The three methods agree on the sign. They span 0.25 eV, or 6% of their mean size.", "parts_in_r²SCAN_eV": {"initial_state": -3.82, "screening": -0.54}, "alignment_and_images_included_in_r²SCAN_eV": -1.39, "reference_sites_in_r²SCAN": [{"neighbours": "4 N at 1.66 to 1.96 Å", "Bader_charge_e": 3.06}]}, {"line": "B 1s", "atom": "B1", "which": "part of the defect itself, on no site of B's own or sharing one", "neighbours_in_r²SCAN": "2 B at 1.60 Å and 1 Si at 1.75 Å", "Bader_charge_in_r²SCAN_e": -0.41, "against": "the line of B in the perfect crystal", "shift_eV": {"r²SCAN": -6.44, "HSE06": -6.48, "PBEsol": -5.85}, "agreement_between_methods": "The three methods agree on the sign. They span 0.63 eV, or 10% of their mean size.", "parts_in_r²SCAN_eV": {"initial_state": -5.22, "screening": -1.22}, "alignment_and_images_included_in_r²SCAN_eV": -0.6, "reference_sites_in_r²SCAN": [{"neighbours": "3 N at 1.45 Å", "Bader_charge_e": 2.22}]}, {"line": "N 1s", "atom": "N5", "which": "the N whose bonds the defect changes most, or one of several such, which is on or near a site of its own, 1.7 Å from the nearest part of the defect", "neighbours_in_r²SCAN": "2 B at 1.42 to 1.44 Å and 1 Si at 1.69 Å", "Bader_charge_in_r²SCAN_e": -2.27, "against": "the line of N in the perfect crystal", "shift_eV": {"r²SCAN": -1.19, "HSE06": -1.19, "PBEsol": -1.16}, "agreement_between_methods": "The three methods agree on the sign. They span 0.03 eV, or 3% of their mean size.", "parts_in_r²SCAN_eV": {"initial_state": -1.01, "screening": -0.18}, "alignment_and_images_included_in_r²SCAN_eV": -0.58, "reference_sites_in_r²SCAN": [{"neighbours": "3 B at 1.45 Å", "Bader_charge_e": -2.22}]}], "structure_in_r²SCAN": {"shape": "One B lies between the sites, with 2 B at 1.60 Å and 1 Si at 1.75 Å. One Si lies on a 3-fold site of B, with 2 N at 1.69 Å and 1 B at 1.75 Å. A 3-fold site of N is empty, 1.06 Å from the B and 1.31 Å from the Si. Those two atoms are 1.75 Å apart.", "largest_force_eV_per_Å": 0.03, "triplet_above_the_closed_shell_at_this_structure_and_k_point_eV": 2.68, "nearest_and_most_shifted_atoms": {"columns": "atom, x, y and z (Å from the defect's middle), Bader charge (e), and initial-state shift (eV; B 1s, N 1s and Si 2p) from its own site in the perfect crystal, or for one of the defect's own atoms from its reference", "rows": ["B1 0.529 -0.296 -0.610 -0.41 -5.22", "Si2 -0.819 0.478 0.189 +2.35 -3.82", "B3 0.341 -1.692 0.145 +1.00 -2.19", "B4 1.649 0.566 0.139 +0.99 -2.20", "N5 -0.920 2.115 0.596 -2.27 -1.01", "N6 -2.291 -0.251 0.592 -2.27 -1.01", "B7 0.298 -0.187 -3.099 +2.21 -0.63", "N8 -0.956 -2.386 0.408 -2.23 -1.12", "N9 1.589 -2.374 0.545 -2.22 -1.32", "N10 1.603 2.033 0.406 -2.23 -1.13", "N11 2.866 -0.168 0.538 -2.22 -1.32", "B12 -2.220 -1.686 0.482 +2.22 -0.84", "B13 0.361 2.772 0.485 +2.22 -0.86", "B14 -2.192 2.754 0.561 +2.22 -0.58", "B15 -3.482 0.527 0.558 +2.22 -0.58", "B16 2.825 -1.617 0.531 +2.21 -1.05"]}, "references": {"Si_B(+1)": "One Si lies 0.85 Å from a 3-fold site of B, with 4 N at 1.66 to 1.96 Å."}, "primitive_cell_Å": ["2.5040 0.0000 0.0000", "-1.2520 2.1685 0.0000", "0.0000 0.0000 6.6610"], "supercell_matrix": [[-2, 3, -1], [-2, 3, 1], [5, 3, -1]], "nearest_image_Å": 12.8}, "run_times": ["r²SCAN relaxation in VASP, with core levels and a triplet's single point, 2 runs (168 atoms): 327 to 821 s each on 16 vCPUs (AMD EPYC).", "r²SCAN relaxation of the perfect cell in VASP, with core levels (168 atoms): 107 s on 16 vCPUs (AMD EPYC).", "r²SCAN single point in VASP, and its Bader charges in critic2, 3 runs (168 atoms): 157 to 213 s each on 16 vCPUs (AMD EPYC, Intel Xeon).", "r²SCAN single points without a core hole and with each, in VASP, from a semilocal warm-up, 4 runs (168 atoms): 156 to 498 s each on 16 vCPUs (AMD EPYC, Intel Xeon).", "HSE06 single point without a core hole, in VASP, from a semilocal warm-up, 3 runs (168 atoms): 359 to 569 s each on 16 vCPUs (AMD EPYC, Intel Xeon).", "HSE06 single point with a core hole, in VASP, from a semilocal warm-up, 6 runs (168 atoms): 361 to 498 s each on 16 vCPUs (AMD EPYC).", "PBEsol single points without a core hole and with each, in VASP, from a semilocal warm-up, 4 runs (168 atoms): 129 to 185 s each on 16 vCPUs (AMD EPYC, Intel Xeon).", "PBEsol single point without a core hole, in VASP, from a semilocal warm-up (168 atoms): 57 s on 16 vCPUs (AMD EPYC)."]}